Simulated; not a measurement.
{"formula": "Ca3TaO6", "space_group": "R-3", "property": "relaxed structure and formation energy", "method": {"name": "r²SCAN", "program": "dft", "known_error": "On oxides and halides in our tests, it missed measured formation enthalpies by 0.07 eV per atom and volumes by 1% on average. Its competing phases and elements may have used any of our builds. Put on one zero, their energies agreed within 0.13 meV per atom in nine of ten, but about one magnetic run in fifty ended in another state."}, "notes": ["A learned potential took the relaxation's first steps, and DFT finished it. No distortion of lower symmetry was looked for, except any that an order of spins or orbitals brings, so the crystal may be unstable against one.", "The values with spin–orbit coupling rest on a further run, with no atom moved and the spins started along c. All the others leave it out.", "The hull is built from a list of measured and predicted phases of these elements, in the same method. Most of those were relaxed by a learned potential and then loosely by DFT, which in a few left the potential's cell as it was.", "In our tests the cohesive energies of 22 transition metals missed by 0.4 eV per atom on average, and a compound carries its elements' errors in proportion.", "The states at the Fermi level are averaged over about 0.1 eV.", "A label such as Ta1 counts that element's sites, in the structure's order.", "The formation energy is relative to fcc Ca, bcc Ta and O₂ molecules.", "Our list of phases has no other structure of this formula, so none was compared.", "r²SCAN can give a metal moments that are too large, or that the real one lacks, and can choose the wrong order."], "caution": "Some of these results are doubtful; see the notes after them.", "structure": {"cell": {"a": 9.479, "c": 11.057}, "sites": [["Ca", "18f", 0.0396, 0.2688, 0.206], ["Ta", "3a", 0, 0, 0], ["Ta", "3b", 0, 0, 0.5], ["O", "18f", 0.0259, 0.179, 0.892], ["O", "18f", 0.0284, 0.1905, 0.4038]], "relaxed_in": "r²SCAN", "before_relaxation": {"source": "a calculated one from the Alexandria database", "space_group": "R-3", "cell": {"a": 9.561, "c": 11.176}, "sites": [["Ca", "18f", 0.0394, 0.2683, 0.2063], ["Ta", "3a", 0, 0, 0], ["Ta", "3b", 0, 0, 0.5], ["O", "18f", 0.0258, 0.179, 0.8921], ["O", "18f", 0.0293, 0.1907, 0.4038]]}}, "values": {"formation_energy_eV_per_atom": -3.06, "energy_above_hull_meV_per_atom": 93, "cohesive_energy_eV_per_atom": 6.18, "band_gap_eV": 0.0, "states_at_fermi_level_per_eV_per_atom": 0.75, "unenhanced_sommerfeld_coefficient_mJ_per_K2_per_mol_of_atoms": 1.77, "density_g_per_cm3": 4.6, "volume_Å3_per_atom": 14.34, "magnetic_order": "ferromagnetic", "kind_of_order_is_decided_in_this_method": false, "net_moment_μB_per_formula_unit": 1.0, "formation_energy_with_spin_orbit_eV_per_atom": -3.059, "band_gap_with_spin_orbit_eV": 0.0, "states_at_fermi_level_with_spin_orbit_per_eV_per_atom": 0.76, "dimensions_of_bonding": 3, "is_polar": false, "nearest_neighbours_Å": {"Ta–O": 1.99, "Ca–O": 2.3}, "neighbours": {"Ca": "6 O at 2.30 to 2.45 Å", "Ta1": "6 O at 1.99 Å [TaO₆ octahedron]", "Ta2": "6 O at 1.99 Å [TaO₆ octahedron, angles 86 to 94°]", "O1": "1 Ta at 1.99 Å and 3 Ca (1 at 2.30, 1 at 2.36 and 1 at 2.37 Å)", "O2": "1 Ta at 1.99 Å and 3 Ca (1 at 2.30, 1 at 2.38 and 1 at 2.45 Å)"}, "shortest_distances_of_other_pairs_Å": {"Ca–Ta": 3.3, "Ca–Ca": 3.5}, "lowest_mixture_of_other_formulas": [{"formula": "Ca4Ta2O9", "space_group": "P2_1/c", "share_of_atoms": 0.75, "formation_energy_eV_per_atom": -3.342, "structure_is_from": "the Materials Project"}, {"formula": "CaO2", "space_group": "C2/c", "share_of_atoms": 0.15, "formation_energy_eV_per_atom": -2.161, "structure_is_from": "OQMD"}, {"formula": "CaO", "space_group": "Fm-3m", "share_of_atoms": 0.1, "formation_energy_eV_per_atom": -3.219, "structure_is_from": "the Materials Project"}], "energy_above_that_mixture_meV_per_atom": 93}, "notes_on_the_results": {"notes": ["Through its 6 O, Ca shares edges with 4 Ca and 2 Ta, and corners with 4 Ca (Ca–O–Ca 114 to 122°) and 2 Ta. Through its 6 O, each Ta shares edges with 6 Ca, and corners with 6 Ca.", "The magnetic order is undecided, since the lowest states are too close to rank with confidence.", "The crystal's carriers and moments are those of holes in its anions' p bands. A functional without exact exchange spreads such holes too far, and so can a hybrid on the same symmetric structure. A real crystal would probably trap them, on single anions or in bonds between two, and not be a magnetic metal."]}, "run_times": {"relaxation_and_ground_state": ["The learned potential PET-MAD, first guess at the structure, which DFT may not use (20 atoms): 13 s on 4 vCPUs (Intel Xeon).", "r²SCAN single point, 2 runs (20 atoms): 13 s (108 k-points, light settings) and 14 s (32 k-points, spin-polarised) on 4 vCPUs (AMD EPYC).", "r²SCAN single point, 16 runs: from 8 s (20 atoms, 108 k-points, spin-polarised, light settings) to 3.2 min (40 atoms, 216 k-points, spin-polarised) on 16 vCPUs (AMD EPYC), summing to 11 min.", "r²SCAN relaxation (20 atoms, 128 k-points, spin-polarised, 4 steps): 16 s on 16 vCPUs (AMD EPYC).", "r²SCAN single point with band energies, 3 runs (20 atoms, 432 k-points, spin-polarised): from 32 s (bands at 39 k-points) to 43 s (bands at 136 k-points) on 16 vCPUs (AMD EPYC), summing to 1.9 min.", "r²SCAN single point with density of states (20 atoms, 81 k-points, 648-point k-mesh for the density of states, spin-polarised): 23 s on 16 vCPUs (AMD EPYC).", "r²SCAN+SOC single point with density of states (20 atoms, 81 k-points, 648-point k-mesh for the density of states): 3.1 min on 16 vCPUs (AMD EPYC).", "Together these used 4.4 vCPU-hours."]}}